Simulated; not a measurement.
{"formula": "FrCu3SeS", "space_group": "P3m1", "property": "electric field gradients and quadrupole couplings", "method": {"name": "r²SCAN+rVV10", "program": "dft", "known_error": "In our tests on 74 crystals, 83 quadrupole couplings of various elements lay typically 10% from the measured ones, and within 25% four times in five, though small ones can be far off."}, "notes": ["The gradients are for atoms at rest. Vzz is the tensor's principal value of largest size. A coupling is the size of eQVzz/h, for the isotope's tabulated quadrupole moment Q (Stone, IAEA, INDC(NDS)-0833, 2021).", "We haven't compared a gradient at Fr with measurement, so the known error doesn't cover it.", "The values leave out spin–orbit coupling.", "The remaining notes are on the crystal's structure and ground state.", "Nearly all the compounds of Fr from which the hull is built are copies of like elements' compounds, so a missing competing phase is likelier than usual.", "r²SCAN+rVV10 puts Cu's and Ag's filled d levels too high, so such a compound's gap is typically 0.6 to 1.1 eV too narrow, and can close."], "structure": {"cell": {"a": 5.294, "c": 7.027}, "sites": [["Fr", "1a", 0, 0, 0], ["Cu", "3d", 0.5002, 0.4998, 0.4745], ["Se", "1b", "1/3", "2/3", 0.7153], ["S", "1c", "2/3", "1/3", 0.2571]], "relaxed_in": "r²SCAN+rVV10", "starting_structure": "a guess, made by putting other elements into another crystal's structure, with its cell estimated from like compounds, by learned potentials and a fit to DFT's volumes"}, "values": {"sites": {"Fr": {"Vzz_1e21_V_per_m2": -0.98, "asymmetry": 0.0}, "Cu": {"Vzz_1e21_V_per_m2": -7.87, "asymmetry": 0.02, "Vzz_axis": "along its bonds to S and Se", "isotope": "63Cu", "quadrupole_coupling_size_MHz": 41.9, "highest_NQR_line_MHz": 20.9}, "Se": {"Vzz_1e21_V_per_m2": 8.59, "asymmetry": 0.0}, "S": {"Vzz_1e21_V_per_m2": 1.79, "asymmetry": 0.0, "isotope": "33S", "quadrupole_coupling_size_MHz": 3.01, "highest_NQR_line_MHz": 1.5}}}, "ground_state": {"method": "r²SCAN+rVV10", "program": "dft", "energy_above_hull_meV_per_atom": 46, "magnetic_order": "none"}, "notes_on_the_results": {"notes": ["Among the atoms of Cu, Vzz lies along 3 different directions.", "By Löwdin's projections, Cu's d orbitals hold 9.80 electrons, and dxy + dx²−y² − (dxz + dyz)/2 − dz² is +0.15, with z along the axis of Vzz. These counts move charge from anions to cations, so they compare only between sites with like neighbours, and to about 0.03 electron. A positive imbalance makes Vzz more positive, but uneven p orbitals, which aren't counted, often outweigh it."]}, "run_times": {"this_property": ["r²SCAN+rVV10 single point with electric field gradients (6 atoms, 288 k-points): 42 s on 4 vCPUs (Intel Xeon).", "r²SCAN+rVV10 single point (6 atoms, 288 k-points): 39 s on 4 vCPUs (Intel Xeon).", "Together these used 5.4 vCPU-minutes."]}}